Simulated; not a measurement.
{"formula": "Li2TaO3", "space_group": "C2/m", "property": "phonon spectrum", "method": {"name": "harmonic phonons by finite displacements in r²SCAN", "program": "The DFT code for the forces and phonopy 4.13 for the interpolation, with our own scripts for the force constants and sums", "known_error": "In our tests of r²SCAN on insulators without moments, the highest optical frequency at Γ, without any longitudinal shift, was typically 1.3% from the measured one (91 crystals) and the entropy at 298 K 1.2% (62), with nine in ten within about 6 and 4%, but one soft polar mode was 30% too low."}, "notes": ["The force constants are from frozen waves at 6 distinct wavevectors, on a superlattice that is at least 10 Å across.", "The LO–TO splitting is from Born charges and ε∞ found by perturbation theory with r²SCAN.", "The optical frequencies at Γ are without the shift of the longitudinal modes.", "The sums over the modes are given whether or not the crystal survives to each temperature, and leave out anharmonicity and thermal expansion.", "An instability between the calculated wavevectors could be missed, as could a weak one to a uniform strain.", "The Debye temperature is that of a Debye spectrum with the same mean frequency, and can lie far from the usual one, which rests on the sound waves.", "The dispersion's lines are in the reciprocal axes of the conventional cell, and run from Γ up to the wave that doubles the primitive cell. A point with * is interpolated, which is least sure for the lowest branches, and can make a real mode imaginary. At ζ = 0 the longitudinal modes have their shift for that direction.", "Wavevectors q are in the reciprocal axes of the conventional cell. After ≡ comes the shortest equivalent one.", "The values leave out spin–orbit coupling."], "values": {"has_imaginary_modes": false, "highest_frequency_cm-1": 747, "optical_frequencies_at_gamma_cm-1": [104, 130, 152, 214, 217, 220, 237, 237, 258, 263, 269, 273, 276, 300, 362, 366, 382, 388, 396, 411, 418, 443, 447, 472, 484, 487, 497, 544, 586, 607, 614, 644, 692], "highest_longitudinal_frequency_at_gamma_cm-1": 739, "frequencies_at_zone_boundary_cm-1": {"q = (0, 0, 1/2)": [54, 59, 100, 112, 116, 185, 200, 214, 225, 234, 238, 258, 280, 287, 288, 303, 333, 343, 370, 375, 392, 403, 413, 441, 453, 464, 468, 474, 491, 538, 544, 564, 608, 662, 710, 711], "q = (1/2, 1/2, 0)": [60, 101, 118, 159, 161, 170, 181, 200, 231, 234, 237, 256, 269, 276, 296, 305, 318, 349, 356, 368, 371, 397, 423, 428, 445, 455, 475, 475, 486, 503, 556, 590, 623, 640, 685, 709], "q = (1, 0, 0) ≡ (0, 1, 0)": [60, 101, 121, 145, 147, 159, 161, 179, 223, 235, 251, 258, 260, 273, 273, 310, 339, 347, 364, 366, 373, 392, 417, 432, 453, 474, 475, 486, 509, 513, 516, 589, 629, 633, 645, 703], "q = (1/2, 1/2, 1/2)": [79, 102, 104, 150, 166, 170, 180, 184, 217, 233, 248, 254, 264, 274, 294, 300, 317, 336, 337, 381, 403, 409, 412, 424, 431, 439, 474, 482, 495, 507, 579, 583, 599, 662, 669, 722], "q = (1, 0, 1/2) ≡ (0, 1, 1/2)": [94, 123, 129, 135, 138, 179, 183, 207, 221, 224, 246, 260, 268, 272, 274, 290, 320, 337, 369, 380, 388, 410, 418, 430, 430, 441, 471, 483, 488, 503, 569, 595, 597, 624, 666, 711]}, "dispersion_cm-1": {"(ζ, 0, 0)": {"ζ = 0": [0, 0, 0, 118, 130, 152, 213, 217, 220, 237, 249, 263, 269, 273, 275, 300, 324, 362, 366, 382, 388, 411, 417, 418, 443, 470, 472, 487, 497, 505, 586, 607, 610, 644, 692, 726], "ζ = 1/2*": [67, 87, 131, 149, 158, 166, 186, 200, 228, 235, 238, 253, 274, 285, 293, 300, 305, 356, 359, 367, 379, 395, 408, 434, 450, 466, 468, 476, 480, 494, 584, 584, 602, 644, 684, 726], "ζ = 1": [60, 101, 121, 145, 147, 159, 161, 179, 223, 235, 251, 258, 260, 273, 273, 310, 339, 347, 364, 366, 373, 392, 417, 432, 453, 474, 475, 486, 509, 513, 516, 589, 629, 633, 645, 703]}, "(0, ζ, 0)": {"ζ = 0": [0, 0, 0, 104, 130, 152, 217, 220, 223, 237, 237, 258, 269, 273, 276, 280, 359, 362, 370, 382, 388, 396, 411, 443, 447, 472, 478, 484, 495, 497, 544, 586, 607, 614, 688, 692], "ζ = 1/2*": [45, 69, 108, 110, 139, 152, 183, 206, 226, 238, 244, 247, 264, 277, 282, 288, 328, 370, 372, 379, 384, 396, 400, 439, 462, 468, 475, 489, 497, 508, 525, 595, 616, 618, 668, 700], "ζ = 1": [60, 101, 121, 145, 147, 159, 161, 179, 223, 235, 251, 258, 260, 273, 273, 310, 339, 347, 364, 366, 373, 392, 417, 432, 453, 474, 475, 486, 509, 513, 516, 589, 629, 633, 645, 703]}, "(0, 0, ζ)": {"ζ = 0": [0, 0, 0, 105, 130, 174, 213, 217, 220, 237, 238, 262, 263, 269, 273, 300, 333, 362, 366, 388, 388, 411, 418, 429, 443, 461, 472, 487, 497, 544, 563, 586, 607, 644, 692, 723], "ζ = 1/4*": [39, 42, 83, 103, 120, 178, 205, 214, 224, 235, 237, 259, 271, 279, 293, 301, 318, 354, 368, 393, 394, 400, 409, 435, 452, 457, 472, 484, 494, 541, 552, 572, 607, 655, 700, 719], "ζ = 1/2": [54, 59, 100, 112, 116, 185, 200, 214, 225, 234, 238, 258, 280, 287, 288, 303, 333, 343, 370, 375, 392, 403, 413, 441, 453, 464, 468, 474, 491, 538, 544, 564, 608, 662, 710, 711]}}, "density_of_states": {"bin_width_cm-1": 40, "percent_of_modes": [0, 3, 5, 6, 7, 7, 10, 8, 5, 9, 8, 8, 7, 2, 4, 4, 3, 3, 1]}, "mean_frequency_cm-1": 358, "mean_frequency_by_element_cm-1": {"Li": 323, "Ta": 183, "O": 439}, "debye_temperature_of_the_mean_frequency_K": 686, "widest_gap_cm-1": 0, "zero_point_energy_meV_per_atom": 66.5, "vibrational_free_energy_meV_per_atom": {"50 K": 66, "100 K": 65, "200 K": 57, "298 K": 42, "600 K": -41, "1000 K": -206}, "vibrational_entropy_J_per_K_mol_atoms": {"50 K": 1.0, "100 K": 3.9, "200 K": 11.4, "298 K": 18.2, "600 K": 33.3, "1000 K": 45.5}, "isochoric_heat_capacity_J_per_K_mol_atoms": {"50 K": 2.2, "100 K": 6.9, "200 K": 15.0, "298 K": 19.2, "600 K": 23.2, "1000 K": 24.3}, "isochoric_specific_heat_at_298_K_J_per_g_K": 0.473, "mean_on_site_force_constant_N_per_m": {"Li": 49, "Ta": 518, "O": 205}, "rms_displacement_along_one_axis_at_298_K_Å": {"Li": 0.148, "Ta": 0.06, "O": 0.078}, "rms_displacement_along_one_axis_at_0_K_Å": {"Li": 0.096, "Ta": 0.027, "O": 0.054}, "rms_displacement_by_axis_at_298_K_Å": {"Li": {"a": 0.166, "b": 0.127, "c": 0.157}, "Ta": {"a": 0.056, "b": 0.056, "c": 0.068}, "O": {"a": 0.08, "b": 0.076, "c": 0.08}}}, "structure": {"cell": {"a": 5.231, "b": 8.78, "c": 5.247, "beta": 108.02}, "sites": [["Li", "2a", 0, 0, 0], ["Li", "2d", 0, 0.5, 0.5], ["Li", "4g", 0, 0.3443, 0], ["Ta", "4h", 0, 0.15, 0.5], ["O", "4i", 0.2545, 0, 0.765], ["O", "8j", 0.2365, 0.1743, 0.274]], "relaxed_in": "r²SCAN", "starting_structure": "a calculated one from the Alexandria database"}, "ground_state": {"method": "r²SCAN", "program": "dft", "energy_above_hull_meV_per_atom": 103, "magnetic_order": "none"}, "notes_on_the_results": {"notes": ["The zone's boundary is listed only where a wave doubles the cell. The softest mode there has 84% of its kinetic energy on Ta and 14% on O, and moves the atoms mostly along a.", "The spectrum has no gap wider than 6 cm⁻¹.", "The remaining notes are on the crystal's structure and ground state.", "At its size, the gap in r²SCAN is typically 20 to 40% too narrow, by our tests, and can be under half the real one."]}, "run_times": {"this_property": ["r²SCAN single point, 99 runs: from 7 s (12 atoms, 504 k-points) to 55 s (24 atoms, 252 k-points) on 16 vCPUs, summing to 35 min.", "r²SCAN DFPT permittivity and Born charges with their ground state (12 atoms, 192 k-points, further k-points of its own for the field's response): 17 s on 16 vCPUs (AMD EPYC).", "phonopy, phonon spectrum and thermal properties from given force constants (12 atoms): 12 s on 4 vCPUs (Intel Xeon).", "phonopy, phonon density of states from given force constants (12 atoms): 6 s on 4 vCPUs (Intel Xeon).", "phonopy, phonon dispersion from given force constants (12 atoms): 1 s on 4 vCPUs (Intel Xeon).", "Together these used 9.3 vCPU-hours."]}}